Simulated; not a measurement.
{"title": "On LaF₃(0001), SnCl₄ hands one Cl to one La atom, and leaves with one of the surface's halogen atoms", "sort": "barrier of a ligand exchange", "process": "A model of a step in thermal atomic layer etching. Materials and reagents are varied systematically, so this pair needn't be a known or workable etch.", "equation": "F* + SnCl₄ → Cl* + SnFCl₃", "notation": "A star marks what is bound to the surface. Each gas is the one written molecule, though some would condense or form dimers, as those of Al and Ga do strongly.", "surface": "LaF₃(0001). The reacting atom is one of the top La atoms, chosen for its low coordination. It starts with 9 F as neighbours, of which no F is terminal. Only paths that hand the ligand to that atom were searched.", "series": [{"series": "On fluorides and fluorinated surfaces, SnCl₄ hands one Cl to a metal atom, and leaves with one of the surface's halogen atoms", "what_changes": "the surface", "here": "LaF₃(0001)"}, {"series": "On LaF₃(0001), a reagent hands one Cl to one La atom, and leaves with one of the surface's halogen atoms", "what_changes": "the reagent", "here": "SnCl₄"}, {"series": "On LaF₃(0001), MCl₄ hands one Cl to one La atom, and leaves with one of the surface's halogen atoms", "what_changes": "the central atom M", "here": "Sn"}], "method": {"slab": "The slab was cut from the crystal, at r²SCAN+rVV10's lattice, as a stoichiometric and nonpolar one whose ending the learned potential PET-MAD chose. Both its sides were relaxed in r²SCAN+rVV10 before its lowest atoms were held. For this record DFT relaxed all but the 24 held atoms of the slab's 108 (La₂₇F₈₁), in a periodic cell of 12.39 by 12.39 Å at 60° (1.33 nm²) that is 27.5 Å high.", "dft": "Plane-wave PAW DFT, with a cutoff of 570 eV (around which the plane waves fade out), the Γ point alone, Gaussian smearing of 0.02 eV and a dipole correction. Each gas is one molecule in a box, at the same cutoff. Structures were converged on r²SCAN+rVV10's own forces, to 0.03 eV/Å unless a doubt says otherwise, by our optimiser, in which a learned potential only chooses the next point. Each energy is then a single point with a search for lower electronic states, magnetic ones included. The values in HSE06-D3(BJ), rev-vdW-DF2, RPBE and ωB97M-V are such single points on r²SCAN+rVV10's structures, and not those methods' own minima or saddles. RPBE has no dispersion term, so can put a state that dispersion binds, as it does a large adsorbed molecule, far too high.", "search": "Paths were searched with the potential PET-MAD (PET-MAD-S 1.6, learned from r²SCAN without spin), with D3(BJ) added. From 64 choices of reacting atoms it relaxed 256 poses with the bonds half made, tried to climb from 35 of them to saddles, and drove the bonds from 20 other starts, and found 27 paths, repeats included. The choices were of these sorts: Sn goes to a bridging F of the same La atom; Sn goes to a bridging F that isn't bonded to that La atom. 2 of the lowest paths were then tried in DFT. The record gives one that runs downhill from the gas if there is one, and otherwise the lowest, preferring those without side reactions. Each saddle has a negative curvature in DFT, and was followed down on both sides. A lower path, or another reaction altogether, may exist. Any barrier between the gas and the path's start wasn't searched for in DFT. Where a path's products lie above its saddle, it was ranked mostly by their energy in the potential. The potential also searched for deeper bound states, from about 30 starts in which the ligand had already passed. In r²SCAN+rVV10, none had a rise to the products over 0.1 eV above the path's largest.", "zero_point_terms": "They are harmonic, from the vibrations of 9 atoms at and around the reacting bonds, with all the others held.", "warnings": "The optimiser's points go through the program's interface for dynamics, which can warn of a trajectory's energy whenever the search jumps to an unrelated structure. A real change of electronic state at a given structure shows against its single point, and is then listed as a doubt."}, "known_errors": ["This sort missed our check against the temperatures at which chlorosilanes begin to exchange Cl for F on fluoride powders, which tests only an order. Over 14 cases, the path's highest point over the free reagent in r²SCAN+rVV10 put 16 of 22 like pairs (73%) in the measured order, where the mark was 75% and chance gives 50%. No other reagent or sort of surface was tested. Si(CH₃)₄, which doesn't react, lay above SiCl₄ on 5 of the 5 fluorides that have both values, where the mark was 5 of 6. No single step's measured barrier was found.", "A search with twice the effort and another seed led DFT to a highest saddle or a product over 0.1 eV lower in 8 of 28 repeated cases (by up to 1.19 eV), and to another sort of outcome in 3. On bare oxides alone, it found a lower one in 4 of 7. A finer k-mesh changed 14 cases' energies by 0.003 eV on average (0.4% of their mean size), and by at most 0.01.", "Molecules and crystals passed our check of the changes between like cases, against measured or tabulated enthalpies, which include the vibrations that these energies lack. r²SCAN+rVV10's mean errors, with their shares of the enthalpies' mean size, were 0.17 eV (5%) for 19 sublimations of halides, 0.10 eV (9%) for 13 gaseous dimers and adducts, 0.31 eV (33%) for 9 gas reactions that each exchange two to four F for Cl (half of it from InF₃ alone) and 0.33 eV (35%) for 4 reactions that form gaseous acetylacetonates. In the first two groups its values mostly lie above the enthalpies. On r²SCAN+rVV10's structures the four shares were 4, 8, 50 and 52% in HSE06-D3(BJ); 11, 10, 39 and 46% in rev-vdW-DF2; 43, 42, 41 and 53% in RPBE; 4, 5, 35 and 24% in ωB97M-V.", "Energies are electronic ones, extrapolated to no smearing, with no zero-point, thermal or entropy terms and no spin–orbit coupling. They hold for this slab and coverage, and the slab's size wasn't varied for this case."], "reacting_bonds": {"site_and_mechanism": "Sn goes to a bridging F that isn't bonded to that La atom", "bonds_to_form": ["Cl113–La27", "Sn109–F92"], "bonds_to_break": ["Sn109–Cl113"]}, "outcome": "One saddle was found on the path. The step's largest rise is from the adsorbed complex to the products apart.", "values": [{"quantity": "barrier", "definition": "The energy of the saddle less that of the adsorbed complex. The path itself starts 0.14 eV above the latter, and no barrier between those two was calculated.", "eV": {"r²SCAN+rVV10": 0.91, "HSE06-D3(BJ)": 1.02, "rev-vdW-DF2": 1.04, "RPBE": 1.31, "ωB97M-V": 0.98}, "agreement": "The slab's 4 methods with dispersion span 0.13 eV, or 14% of r²SCAN+rVV10's value.", "zero_point_term_to_add_eV": {"r²SCAN+rVV10": 0.0}}, {"quantity": "saddle's energy from the gas", "definition": "The energy of the saddle less that of the reactants apart. It's negative where the saddle lies below the gas's level.", "eV": {"r²SCAN+rVV10": -0.38, "HSE06-D3(BJ)": -0.3, "rev-vdW-DF2": 0.09, "RPBE": 1.53, "ωB97M-V": -0.28}, "agreement": "The slab's 4 methods with dispersion disagree on the sign, and span 0.47 eV, or 124% of r²SCAN+rVV10's value. RPBE, without dispersion, has the opposite sign to r²SCAN+rVV10.", "zero_point_term_to_add_eV": {"r²SCAN+rVV10": 0.03}}, {"quantity": "reverse barrier", "definition": "The energy of the saddle less that of the path's end.", "eV": {"r²SCAN+rVV10": 0.81, "HSE06-D3(BJ)": 0.88, "rev-vdW-DF2": 0.79, "RPBE": 0.91, "ωB97M-V": 0.88}, "agreement": "The slab's 4 methods with dispersion span 0.09 eV, or 11% of r²SCAN+rVV10's value.", "zero_point_term_to_add_eV": {"r²SCAN+rVV10": -0.01}}, {"quantity": "largest rise", "definition": "Each method's own largest rise from one state to a later one, between the reactants and the products, among the states that it calculated. In r²SCAN+rVV10 it's from the adsorbed complex to the products apart.", "eV": {"r²SCAN+rVV10": 1.46, "HSE06-D3(BJ)": 1.45, "rev-vdW-DF2": 1.18, "RPBE": 1.53, "ωB97M-V": 1.4}, "agreement": "The slab's 4 methods with dispersion span 0.28 eV, or 19% of r²SCAN+rVV10's value.", "zero_point_term_to_add_eV": {"r²SCAN+rVV10": -0.02}}, {"quantity": "adsorption energy", "definition": "The energy of the adsorbed complex less that of the reactants apart. It's negative where the gas binds. That state is a chemically bound adduct, with Sn109–F99 formed. Only places near the reacting sites were searched.", "eV": {"r²SCAN+rVV10": -1.29, "HSE06-D3(BJ)": -1.32, "rev-vdW-DF2": -0.95, "RPBE": 0.22, "ωB97M-V": -1.26}, "agreement": "The slab's 4 methods with dispersion agree on the sign, and span 0.37 eV, or 29% of r²SCAN+rVV10's value. RPBE, without dispersion, has the opposite sign to r²SCAN+rVV10.", "zero_point_term_to_add_eV": {"r²SCAN+rVV10": 0.03}}, {"quantity": "reaction energy", "definition": "The energy of the products apart less that of the reactants apart. It's negative where the step releases energy. The surface after was relaxed from this path's end, and may not be in its lowest form.", "eV": {"r²SCAN+rVV10": 0.17, "HSE06-D3(BJ)": 0.13, "rev-vdW-DF2": 0.23, "RPBE": 0.36, "ωB97M-V": 0.14}, "agreement": "The slab's 4 methods with dispersion agree on the sign, and span 0.10 eV, or 59% of r²SCAN+rVV10's value. RPBE, without dispersion, has the same sign as r²SCAN+rVV10.", "zero_point_term_to_add_eV": {"r²SCAN+rVV10": 0.0}}, {"quantity": "reaction energy before anything leaves", "definition": "The energy of the path's end less that of the reactants apart.", "eV": {"r²SCAN+rVV10": -1.19, "HSE06-D3(BJ)": -1.18, "rev-vdW-DF2": -0.7, "RPBE": 0.62, "ωB97M-V": -1.16}, "agreement": "The slab's 4 methods with dispersion agree on the sign, and span 0.49 eV, or 41% of r²SCAN+rVV10's value. RPBE, without dispersion, has the opposite sign to r²SCAN+rVV10.", "zero_point_term_to_add_eV": {"r²SCAN+rVV10": 0.04}}, {"quantity": "desorption energy of what leaves", "definition": "The energy of the products apart less that of the path's end. It includes the surface's relaxation afterwards, and no barrier to it was searched for.", "eV": {"r²SCAN+rVV10": 1.36, "HSE06-D3(BJ)": 1.31, "rev-vdW-DF2": 0.93, "RPBE": -0.26, "ωB97M-V": 1.3}, "agreement": "The slab's 4 methods with dispersion agree on the sign, and span 0.43 eV, or 32% of r²SCAN+rVV10's value. RPBE, without dispersion, has the opposite sign to r²SCAN+rVV10.", "zero_point_term_to_add_eV": {"r²SCAN+rVV10": -0.04}}], "rate_constants": {"about": "log₁₀ of rates in s⁻¹ over one saddle at one site, by harmonic transition-state theory. Each takes its method's energies, and r²SCAN+rVV10's quantum vibrations of the atoms that the zero-point terms cover, with those under 50 cm⁻¹ raised to that. The spread is that of the methods with dispersion. It isn't the whole error, since tunnelling, other paths, anharmonic motion and the other atoms' entropy are left out. None is given where a barrier is too low for the theory, or from a molecule that the method binds by under 3kT. They haven't been checked against measurements, and aren't rates of growth or etching.", "tables": [{"of": "From the gas over the saddle. It's for a free site and an ideal gas at 1 Torr, and holds while adsorbed molecules mostly desorb again. None is given where they would mostly fill the site. The products lie above this saddle, so the whole step can be far slower.", "rates": [{"celsius": 150, "log10_per_second": {"r²SCAN+rVV10": null, "HSE06-D3(BJ)": null, "rev-vdW-DF2": -2.2, "RPBE": -19.4, "ωB97M-V": null}}, {"celsius": 250, "log10_per_second": {"r²SCAN+rVV10": 2.7, "HSE06-D3(BJ)": 2.0, "rev-vdW-DF2": -1.8, "RPBE": -15.7, "ωB97M-V": 1.7}, "spread_in_decades": 4.5}, {"celsius": 350, "log10_per_second": {"r²SCAN+rVV10": 2.3, "HSE06-D3(BJ)": 1.6, "rev-vdW-DF2": -1.5, "RPBE": -13.2, "ωB97M-V": 1.5}, "spread_in_decades": 3.8}]}, {"of": "From the adsorbed complex over the saddle. The molecule can desorb instead, so this doesn't rank gases by how readily they react. The products lie above this saddle, so the whole step can be far slower.", "rates": [{"celsius": 150, "log10_per_second": {"r²SCAN+rVV10": 1.0, "HSE06-D3(BJ)": -0.3, "rev-vdW-DF2": -0.5, "RPBE": null, "ωB97M-V": 0.2}, "spread_in_decades": 1.5}, {"celsius": 250, "log10_per_second": {"r²SCAN+rVV10": 3.1, "HSE06-D3(BJ)": 2.1, "rev-vdW-DF2": 1.9, "RPBE": null, "ωB97M-V": 2.5}, "spread_in_decades": 1.2}, {"celsius": 350, "log10_per_second": {"r²SCAN+rVV10": 4.5, "HSE06-D3(BJ)": 3.6, "rev-vdW-DF2": 3.5, "RPBE": null, "ωB97M-V": 4.0}, "spread_in_decades": 1.0}]}, {"of": "Backwards from the path's end over the saddle. The molecule can desorb instead, so this doesn't rank gases by how readily they react.", "rates": [{"celsius": 150, "log10_per_second": {"r²SCAN+rVV10": 3.0, "HSE06-D3(BJ)": 2.2, "rev-vdW-DF2": 3.3, "RPBE": null, "ωB97M-V": 2.2}, "spread_in_decades": 1.1}, {"celsius": 250, "log10_per_second": {"r²SCAN+rVV10": 4.9, "HSE06-D3(BJ)": 4.2, "rev-vdW-DF2": 5.1, "RPBE": null, "ωB97M-V": 4.2}, "spread_in_decades": 0.9}, {"celsius": 350, "log10_per_second": {"r²SCAN+rVV10": 6.1, "HSE06-D3(BJ)": 5.6, "rev-vdW-DF2": 6.3, "RPBE": null, "ωB97M-V": 5.6}, "spread_in_decades": 0.7}]}]}, "notes": ["The potential also found a route to the products apart with no saddle, whose top it puts at +0.2 eV, so the gas may be able to leave without crossing this one."], "states": {"about": "All of these are r²SCAN+rVV10's, unless a key names another method. An atom's number is its place in the cell, and a bonded neighbour is any atom within about 1.3 times the sum of the covalent radii, which at a saddle can be a mere contact. Energies count from the surface before the step, with any arriving gas far away. An imaginary wavenumber is from DFT's curvature along a direction that the optimiser's model gave, so its size is a lower limit. A slab's gap and edges are those of the whole thin slab at its k-points, surface states and underside included, so they aren't the material's own. Where a molecule has no bound empty level, its LUMO is a state of its box. The dipole is the whole cell's, and is positive where its positive end is on top.", "in_order": [{"state": "the surface before the step", "is": "a minimum", "bonded_neighbours_Å": {"La27": "9 F at 2.37 to 2.97", "F92": "La7 2.37, La14 2.42"}, "bader_charges_e": {"La27": 2.39, "F92": -0.79}, "gap_eV": {"r²SCAN+rVV10": 6.93, "HSE06-D3(BJ)": 9.03}, "band_edges_from_the_vacuum_eV": {"r²SCAN+rVV10": {"highest_filled": -8.97, "lowest_empty": -2.04}, "HSE06-D3(BJ)": {"highest_filled": -10.03, "lowest_empty": -1.0}}, "dipole_e_Å": 0.01}, {"state": "the arriving gas", "is": "a molecule of SnCl₄", "lengths_Å": {"Sn109–Cl113": 2.3}, "bonded_neighbours_Å": {"Sn109": "Cl110 2.29, Cl111 2.29, Cl112 2.30, Cl113 2.30", "Cl113": "Sn109 2.30"}, "bader_charges_e": {"Sn109": 2.08, "Cl113": -0.52}, "homo_lumo_gap_eV": {"r²SCAN+rVV10": 4.75, "HSE06-D3(BJ)": 5.72}}, {"state": "the adsorbed complex", "is": "a minimum off the path, the lowest that was found with the gas whole, which may lie at another site", "energy_eV": -1.29, "lengths_Å": {"Sn109–Cl113": 2.33, "Sn109–F99": 2.12, "Cl111–La14": 3.17}, "bonded_neighbours_Å": {"La14": "9 F at 2.40 to 2.92, Cl111 3.17", "F99": "Sn109 2.12, La14 2.58, La27 2.58", "Sn109": "F99 2.12, Cl112 2.32, Cl113 2.33, Cl110 2.36, Cl111 2.37", "Cl111": "Sn109 2.37, La14 3.17", "Cl113": "Sn109 2.33, La15 3.18"}, "bader_charges_e": {"La14": 2.39, "F99": -0.8, "Sn109": 2.2, "Cl111": -0.55, "Cl113": -0.55, "sum over the atoms from the gas": 0.02}, "gap_eV": {"r²SCAN+rVV10": 4.15, "HSE06-D3(BJ)": 5.13}, "dipole_e_Å": -0.37, "other_bonds_since_the_reactants": "La14–Cl111, La15–Cl113, La27–Cl110 and F99–Sn109 formed"}, {"state": "the path's start", "is": "a minimum", "energy_eV": -1.15, "lengths_Å": {"Cl113–La27": 2.96, "Sn109–F92": 4.04, "Sn109–Cl113": 2.44}, "other_bonds_since_the_reactants": "La5–F93, La7–F91, La14–Cl111, La16–F92, F98–Sn109 and F99–Sn109 formed, and La14–F92 parted"}, {"state": "the saddle", "is": "a saddle", "energy_eV": -0.38, "lengths_Å": {"Cl113–La27": 2.71, "Sn109–F92": 2.24, "Sn109–Cl113": 3.24}, "angles_deg": {"Sn109–Cl113–La27": 81, "Cl113–Sn109–F92": 125}, "imaginary_wavenumber_per_cm": 57, "bonded_neighbours_Å": {"La27": "9 F at 2.46 to 2.80, Cl113 2.71", "F92": "Sn109 2.24, La7 2.46, La14 2.46", "Sn109": "F98 2.12, F99 2.12, F92 2.24, Cl112 2.31, Cl110 2.40, Cl111 2.41", "Cl113": "La27 2.71"}, "bader_charges_e": {"La27": 2.33, "F92": -0.8, "Sn109": 2.35, "Cl113": -0.69}, "gap_eV": {"r²SCAN+rVV10": 2.96, "HSE06-D3(BJ)": 3.84}, "dipole_e_Å": -0.89, "other_bonds_since_the_reactants": "La7–Cl110, La14–Cl111, F98–Sn109 and F99–Sn109 formed"}, {"state": "the path's end", "is": "a minimum", "energy_eV": -1.19, "lengths_Å": {"Cl113–La27": 2.82, "Sn109–F92": 2.16, "Sn109–Cl113": 4.04}, "bonded_neighbours_Å": {"La27": "9 F at 2.43 to 3.00, Cl113 2.82", "F92": "Sn109 2.16, La14 2.51, La7 2.64, La16 3.02", "Sn109": "F98 2.02, F99 2.14, F92 2.16, Cl112 2.30, Cl110 2.34, Cl111 2.41", "Cl113": "La27 2.82, La19 2.88"}, "bader_charges_e": {"La27": 2.36, "F92": -0.8, "Sn109": 2.4, "Cl113": -0.71}, "gap_eV": {"r²SCAN+rVV10": 4.56, "HSE06-D3(BJ)": 5.52}, "dipole_e_Å": -0.79, "other_bonds_since_the_reactants": "La14–Cl111, La19–Cl113, La27–F97, F98–Sn109 and F99–Sn109 formed, and La27–F98 parted"}, {"state": "the surface after the step", "is": "a minimum", "lengths_Å": {"Cl113–La27": 2.92}, "bonded_neighbours_Å": {"La27": "8 F at 2.42 to 2.82, Cl113 2.92", "Cl113": "La27 2.92, La7 3.05, La19 3.11"}, "bader_charges_e": {"La27": 2.37, "Cl113": -0.75}, "gap_eV": {"r²SCAN+rVV10": 5.94, "HSE06-D3(BJ)": 7.7}, "band_edges_from_the_vacuum_eV": {"r²SCAN+rVV10": {"highest_filled": -8.2, "lowest_empty": -2.27}, "HSE06-D3(BJ)": {"highest_filled": -8.86, "lowest_empty": -1.16}}, "dipole_e_Å": -0.13, "other_bonds_since_the_reactants": "La7–Cl113, La14–F98 and La19–Cl113 formed, and La27–F98 parted"}, {"state": "the leaving gas", "is": "a molecule of SnCl₃F", "lengths_Å": {"Sn109–F92": 1.9}, "bonded_neighbours_Å": {"F92": "Sn109 1.90", "Sn109": "F92 1.90, Cl111 2.29, Cl110 2.29, Cl112 2.29"}, "bader_charges_e": {"F92": -0.69, "Sn109": 2.24}, "homo_lumo_gap_eV": {"r²SCAN+rVV10": 4.89, "HSE06-D3(BJ)": 5.87}}]}, "structures": {"about": "Positions in Å of the reacting groups and the atoms that hold them, with the vacuum along +z. The minima and saddles are r²SCAN+rVV10's. The slab is periodic in its plane, so two bonded atoms may be printed a cell apart.", "the path's start": "La7 12.44 9.47 14.52; La14 8.28 9.46 14.48; La16 10.29 5.98 14.49; La19 14.67 13.22 14.50; La27 10.37 12.99 14.43; F92 10.81 8.12 15.55; F98 11.24 10.96 16.21; F99 8.76 11.64 15.83; Sn109 9.77 11.37 17.72; Cl110 11.24 10.71 19.38; Cl111 8.72 9.19 17.42; Cl112 7.85 12.27 18.73; Cl113 10.69 13.59 17.31", "the saddle": "La7 12.38 9.54 14.43; La14 8.29 9.53 14.44; La16 10.28 5.83 14.44; La19 14.59 13.17 14.47; La27 10.32 13.06 14.56; F92 10.34 9.02 15.69; F98 11.62 11.29 16.00; F99 9.04 11.33 16.01; Sn109 10.32 10.43 17.43; Cl110 12.28 9.08 17.76; Cl111 8.33 9.10 17.69; Cl112 10.26 11.33 19.56; Cl113 10.49 13.65 17.20", "the path's end": "La7 12.48 9.53 14.48; La14 8.34 9.61 14.44; La16 10.19 5.94 14.48; La19 14.52 13.13 14.51; La27 10.34 13.16 14.50; F92 10.29 8.70 15.71; F98 12.05 10.04 16.79; F99 9.57 11.23 16.15; Sn109 10.21 9.77 17.58; Cl110 10.86 7.74 18.55; Cl111 7.85 9.29 17.45; Cl112 10.35 11.35 19.24; Cl113 12.38 12.97 16.43"}, "run_times": ["search for a molecule's low forms with the learned potential OrbMol-v2, 2 runs (5 atoms): 13 to 14 s each on 8 vCPUs (AMD EPYC).", "search for the step's paths with the learned potential PET-MAD and D3(BJ) (113 atoms): 7,923 s on 16 vCPUs (AMD EPYC).", "r²SCAN+rVV10 relaxation, with the learned potential PET-MAD choosing the steps, 10 runs (108 to 113 atoms): 36 to 242 s each on 16 vCPUs (AMD EPYC, Intel Xeon).", "r²SCAN+rVV10 single point, with a search for lower electronic states, 13 runs (108 to 113 atoms): 63 to 179 s each on 16 vCPUs (AMD EPYC, AMD EPYC 9755, Intel Xeon, Intel Xeon 6975P-C, Intel Xeon Platinum 8375C).", "r²SCAN+rVV10 relaxation of a molecule in the DFT code, with the learned potential PET-MAD choosing the steps, 3 runs (5 atoms): 15 to 27 s each on 8 vCPUs (AMD EPYC).", "r²SCAN+rVV10 single point of a molecule in the DFT code, with a search for lower electronic states, 5 runs (5 atoms): 20 to 43 s each on 8 vCPUs (AMD EPYC, AMD EPYC 9755).", "r²SCAN+rVV10 search for saddles and their ends in the DFT code, with the learned potential PET-MAD choosing the steps (113 atoms): 700 s on 16 vCPUs (AMD EPYC).", "rev-vdW-DF2 single point of a molecule in the DFT code, with a search for lower electronic states, 4 runs (5 atoms): 17 to 74 s each on 8 vCPUs (AMD EPYC, Intel Xeon).", "RPBE single point of a molecule in the DFT code, with a search for lower electronic states, 4 runs (5 atoms): 9 to 12 s each on 8 vCPUs (AMD EPYC, AMD EPYC 9755).", "HSE06-D3(BJ) single point of a molecule in the DFT code, with a search for lower electronic states, 2 runs (5 atoms): 20 to 39 s each on 8 vCPUs (AMD EPYC, AMD EPYC 9755).", "ωB97M-V single point of a molecule in the DFT code, with a search for lower electronic states, 2 runs (5 atoms): 51 to 88 s each on 8 vCPUs (AMD EPYC, AMD EPYC 9755).", "rev-vdW-DF2 single point, with a search for lower electronic states, 3 runs (108 atoms): 46 to 99 s each on 16 vCPUs (AMD EPYC).", "RPBE single point, with a search for lower electronic states, 3 runs (108 atoms): 44 to 88 s each on 16 vCPUs (AMD EPYC).", "HSE06-D3(BJ) single point, with a search for lower electronic states, 2 runs (108 atoms): 15 to 19 s each on one H200.", "ωB97M-V single point, with a search for lower electronic states, 3 runs (108 atoms): 28 to 39 s each on one H200.", "rev-vdW-DF2 single points on 4 structures in the DFT code, with a search for lower electronic states (113 atoms): 373 s on 16 vCPUs (Intel Xeon).", "RPBE single points on 4 structures in the DFT code, with a search for lower electronic states (113 atoms): 188 s on 16 vCPUs (Intel Xeon).", "HSE06-D3(BJ) single points on 4 structures in the DFT code, with a search for lower electronic states (113 atoms): 64 s on one H100.", "ωB97M-V single points on 4 structures in the DFT code, with a search for lower electronic states (113 atoms): 142 s on one H100.", "r²SCAN+rVV10 force constants by finite differences in the DFT code, 5 runs (108 to 113 atoms): 458 to 1,086 s each on 16 vCPUs (AMD EPYC, Intel Xeon).", "r²SCAN+rVV10 force constants by finite differences in the DFT code, 2 runs (5 atoms): 98 to 199 s each on 8 vCPUs (AMD EPYC, AMD EPYC 9755).", "search for bound states with the learned potential PET-MAD and D3(BJ) (113 atoms): 368 s on 16 vCPUs (AMD EPYC).", "HSE06-D3(BJ) single point, with a search for lower electronic states (108 atoms): 15 s on one H100.", "search for low forms with the learned potential PET-MAD and D3(BJ) (108 atoms): 1,321 s on 16 vCPUs (AMD EPYC).", "r²SCAN+rVV10 relaxation of a molecule in the DFT code, with the learned potential OrbMol-v2 choosing the steps, 2 runs (5 atoms): 16 to 20 s each on 16 vCPUs (AMD EPYC).", "HSE06-D3(BJ) single point of a molecule in the DFT code, with a search for lower electronic states, 2 runs (5 atoms): 8 to 11 s each on one H200.", "ωB97M-V single point of a molecule in the DFT code, with a search for lower electronic states, 2 runs (5 atoms): 11 to 16 s each on one H200."]}